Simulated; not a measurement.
{"formula": "Cr3Nb(PO4)6", "space_group": "R3", "property": "electric field gradients and quadrupole couplings", "method": {"name": "r²SCAN+U (U = 1 eV on Cr)", "program": "dft", "known_error": "In our tests on 74 crystals, none a known magnet or with a U, 83 quadrupole couplings lay typically 10% from the measured ones, but small ones can be far off, and in four salts with nearly degenerate d orbitals Fe's Mössbauer splittings were mostly 1.6 to 3 times too large."}, "notes": ["The gradients are for atoms at rest. Vzz is the tensor's principal value of largest size. A coupling is the size of eQVzz/h, for the isotope's tabulated quadrupole moment Q (Stone, IAEA, INDC(NDS)-0833, 2021). A site's number counts its element's sites in the structure's order.", "The gradients are those of the magnetic state, whose order, uneven filling of the orbitals or slight distortion can give a site a gradient or an asymmetry that the structure's symmetry forbids. Where it makes a site's atoms differ, the largest is given. An NQR line leaves out the hyperfine field of that order, which would split it.", "The remaining notes are on the crystal's structure and ground state.", "r²SCAN+U can choose the wrong magnetic order, or give one to a crystal that really has none."], "caution": "The crystal's structure or ground state is in some doubt; see the notes after the results.", "values": {"sites": {"Cr1": {"Vzz_1e21_V_per_m2": -6.51, "asymmetry": 0.0, "isotope": "53Cr", "quadrupole_coupling_size_MHz": 23.6, "highest_NQR_line_MHz": 11.8}, "Cr2": {"Vzz_1e21_V_per_m2": 7.55, "asymmetry": 0.0, "isotope": "53Cr", "quadrupole_coupling_size_MHz": 27.4, "highest_NQR_line_MHz": 13.7}, "Cr3": {"Vzz_1e21_V_per_m2": 7.89, "asymmetry": 0.0, "isotope": "53Cr", "quadrupole_coupling_size_MHz": 28.6, "highest_NQR_line_MHz": 14.3}, "Nb": {"Vzz_1e21_V_per_m2": 1.15, "asymmetry": 0.0, "Vzz_axis": "along c", "isotope": "93Nb", "quadrupole_coupling_size_MHz": 8.88, "highest_NQR_line_MHz": 1.48}, "P1": {"Vzz_1e21_V_per_m2": 1.42, "asymmetry": 0.26}, "P2": {"Vzz_1e21_V_per_m2": 1.45, "asymmetry": 0.78}, "O1": {"Vzz_1e21_V_per_m2": 8.88, "asymmetry": 0.14, "isotope": "17O", "quadrupole_coupling_size_MHz": 5.5, "highest_NQR_line_MHz": 1.64}, "O2": {"Vzz_1e21_V_per_m2": 10.5, "asymmetry": 0.1, "isotope": "17O", "quadrupole_coupling_size_MHz": 6.51, "highest_NQR_line_MHz": 1.95}, "O3": {"Vzz_1e21_V_per_m2": 9.94, "asymmetry": 0.13, "isotope": "17O", "quadrupole_coupling_size_MHz": 6.15, "highest_NQR_line_MHz": 1.84}, "O4": {"Vzz_1e21_V_per_m2": 10.0, "asymmetry": 0.33, "isotope": "17O", "quadrupole_coupling_size_MHz": 6.21, "highest_NQR_line_MHz": 1.83}, "O5": {"Vzz_1e21_V_per_m2": 9.2, "asymmetry": 0.12, "isotope": "17O", "quadrupole_coupling_size_MHz": 5.69, "highest_NQR_line_MHz": 1.7}, "O6": {"Vzz_1e21_V_per_m2": 9.68, "asymmetry": 0.3, "isotope": "17O", "quadrupole_coupling_size_MHz": 5.99, "highest_NQR_line_MHz": 1.77}, "O7": {"Vzz_1e21_V_per_m2": 9.93, "asymmetry": 0.14, "isotope": "17O", "quadrupole_coupling_size_MHz": 6.14, "highest_NQR_line_MHz": 1.84}, "O8": {"Vzz_1e21_V_per_m2": 10.1, "asymmetry": 0.38, "isotope": "17O", "quadrupole_coupling_size_MHz": 6.25, "highest_NQR_line_MHz": 1.82}}}, "structure": {"cell": {"a": 8.313, "c": 21.747}, "sites": [["Cr", "3a", 0, 0, 0], ["Cr", "3a", 0, 0, 0.2137], ["Cr", "3a", 0, 0, 0.5041], ["Nb", "3a", 0, 0, 0.721], ["P", "9b", 0.0061, 0.2879, 0.6067], ["P", "9b", 0.011, 0.7287, 0.1105], ["O", "9b", -0.0135, 0.7996, 0.7703], ["O", "9b", 0.018, 0.8232, 0.0494], ["O", "9b", 0.0641, 0.2142, 0.2612], ["O", "9b", 0.0753, 0.2112, 0.5558], ["O", "9b", 0.1479, 0.4716, 0.3338], ["O", "9b", 0.1546, 0.4919, 0.6144], ["O", "9b", 0.1928, 0.7322, 0.8292], ["O", "9b", 0.2028, 0.7545, 0.123]], "relaxed_in": "r²SCAN+U (U = 1 eV on Cr)", "starting_structure": "a calculated one from the Alexandria database"}, "ground_state": {"method": "r²SCAN+U", "program": "dft", "energy_above_hull_meV_per_atom": 55, "magnetic_order": "ferromagnetic"}, "notes_on_the_results": {"notes": ["By Löwdin's projections, Nb's d orbitals hold 2.89 electrons, and dxy + dx²−y² − (dxz + dyz)/2 − dz² is +0.02, with z along the axis of Vzz. These counts move charge from anions to cations, so they compare only between sites with like neighbours, and to about 0.03 electron. A positive imbalance makes Vzz more positive, but uneven p orbitals, which aren't counted, often outweigh it.", "The remaining notes are on the crystal's structure and ground state.", "The Cr ions lie on a symmetry axis and, by a rough count from the net moment, may have their d level partly filled, and no run started from a Jahn–Teller distortion that alternates from ion to ion. So r²SCAN+U could have missed a gap that needs such a distortion, or an order of the orbitals or charges.", "The electrons with a U may settle in several states, and this is the lowest that a search found in this cell.", "In our tests on oxides of tetravalent or pentavalent Cr, so narrow a gap in r²SCAN with a U was typically a quarter of HSE06's. So it may be several times too narrow, though the only one that we could set against measurement was too wide."]}, "run_times": {"this_property": ["r²SCAN+U single point with electric field gradients, 2 runs (34 atoms, spin-polarised): 96 s (5×5×5 k-mesh) and 2.9 min (320 k-points) on 16 vCPUs (AMD EPYC).", "r²SCAN+U single point (34 atoms, 6×6×6 k-mesh, spin-polarised): 2.5 min on 16 vCPUs (AMD EPYC).", "Together these used 1.9 vCPU-hours."]}}